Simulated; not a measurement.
{"material": "amorphous SiO₂/largely crystalline HfO₂ with an oxide layer of 75% Nb and 25% B", "family": "dipole layers between amorphous silica and largely crystalline hafnia", "design": {"dopant": "Nb", "codopant": "B", "share": 25}, "added_cations_1e14_per_cm2": {"B": 1.81, "Nb": 5.44}, "method": "Learned potentials made this structure. NEP89 quenched the two films, and PET-MAD relaxed them, and then, with every mass set to 25 u, melted the middle of the stack at 5000 K, held it at 3200 K for 4.5 ps, cooled it to 1400 K in 9 ps and then to 100 K, and relaxed it. r²SCAN at 500 eV (PAW, Γ point, dipole correction) then relaxed it for up to 12 steps, towards 0.12 eV/Å. Atoms tagged 0 stayed where the potentials put them, and those tagged 2 moved as one body. The undoped stacks' and crystalline oxides' values were calculated beforehand in the DFT code, with the same PAW files. A threshold shift is the vacuum step of a blank, which is the same stack with a layer of HfO₂, less this stack's.", "check_against_measurements": "This method missed its check: for six elements, differences between mean shifts were 0.32 V off, where 0.25 was allowed and predicting no change gives 0.44. That supports a large change's direction, and not its size. The other quantities are unchecked. No measured shift was compared for B. No measured shift was compared for Nb.", "limits": "There is no silicon channel, gate metal or fixed charge, and the layer was put at the interface by hand. The potentials have no explicit long-range electrostatics. PET-MAD's energies favour large dipoles more than r²SCAN's do, so it probably exaggerates differences between layers. The slab's free faces can set its gap. The melt's height is fixed by an assumed volume for each oxide, which the added thickness mostly repeats.", "note": "This is one small glass. Its step scatters from glass to glass by 0.6 to 1.2 V, depending on the layer, so only the mean of many is a prediction. A state's shares are as the DFT code divides it among the atoms, and another division would give other shares.", "zero_of_the_shifts": "The blank only adds HfO₂ to HfO₂, which should shift nothing, yet its vacuum step lies 0.26 ± 0.05 V from that of the stack with no layer, for an unknown cause. So the zero of these shifts is unsure by about that much, and those from the blank were mostly more negative than the measured ones. This layer's mean shift is negative from the blank and positive from the stack with no layer, so the calculation doesn't show which way it moves a threshold.", "threshold_shift_of_all_cells_V": {"mean": -0.247, "standard_error": 0.063, "cells": 122, "mean_from_the_stack_with_no_layer": 0.011}, "r2SCAN": {"vacuum_step_hafnia_less_silica_eV": -2.088, "slab_gap_eV": 3.333, "highest_filled_state_shares": {"O": 0.94, "Si": 0.0, "Hf": 0.01, "B": 0.0, "Nb": 0.04}, "lowest_empty_state_shares": {"O": 0.34, "Si": 0.0, "Hf": 0.04, "B": 0.0, "Nb": 0.61}, "threshold_shift_V": 0.792, "largest_force_left_eV_per_angstrom": 0.087, "dopants": {"B": {"effective_coordination_number": 2.98, "oxygen_bond_angstrom": 1.373, "share_of_its_oxygens_on_Si": 0.0, "share_of_its_oxygens_on_Hf": 0.8}, "Nb": {"effective_coordination_number": 4.32, "oxygen_bond_angstrom": 1.9, "share_of_its_oxygens_on_Si": 0.19, "share_of_its_oxygens_on_Hf": 0.74}}, "Si_O_Si_bridges": 45, "oxygens_on_one_Si": 6, "O_O_bonds": 0}, "structure_from_the_learned_potentials": {"cell_angstrom": [10.5, 10.5, 30.0], "elements": "O O Si O O O O Si O O O Si O O O Si O Si Si O O O O O O O Si O Si Si O O O Si O O Si O Si O Si O O O O Si O O Si O Si O O O O Si O O Si O O Si Si O O Si Si O Si Si O O O O Hf O O O O O O O O O Hf Hf O Hf Hf O O Hf O Hf O O O Hf O Hf Hf O O O O O O Hf Hf O O O Hf Hf O O Hf O Hf O O Hf O O O Hf O O O O Hf Hf O Hf O O O Hf O O O O Hf Hf B O O Nb O B O Nb Nb O O O O O O O O Nb O O Nb O O O O Nb", "tags": "10001001100001100100101100100110101011111001100111110011100001001111001122121112221222121112211211212121222122111212121122221221111222112111212111111111111111111111111111", "positions_angstrom": [[3.753, 8.884, 10.399], [10.329, 9.98, 5.711], [3.38, 1.358, 6.414], [6.757, 5.049, 8.608], [0.615, 9.5, 10.295], [6.169, 8.656, 5.911], [4.841, 9.188, 8.093], [3.478, 8.464, 11.936], [7.777, 3.996, 13.126], [3.032, 5.545, 5.486], [8.821, 7.913, 5.787], [7.364, 7.682, 6.455], [7.902, 3.769, 6.639], [7.921, 7.759, 10.756], [4.407, 0.917, 10.105], [0.332, 0.782, 6.53], [10.494, 8.426, 7.82], [3.672, 2.269, 9.427], [10.331, 9.633, 8.909], [9.469, 2.91, 8.635], [10.441, 2.726, 11.146], [4.723, 3.605, 9.236], [5.546, 5.543, 10.84], [6.328, 9.586, 9.989], [10.488, 4.592, 6.931], [1.016, 7.548, 5.521], [0.447, 3.067, 9.684], [3.54, 8.05, 6.149], [9.413, 3.357, 7.075], [4.712, 5.596, 12.23], [8.51, 1.703, 12.369], [0.295, 0.471, 8.133], [2.058, 2.484, 9.791], [10.304, 8.426, 6.189], [3.743, 6.887, 12.202], [1.853, 0.997, 6.094], [0.536, 9.455, 11.918], [8.263, 6.57, 13.093], [5.736, 9.106, 13.881], [7.749, 5.384, 15.376], [10.119, 1.914, 12.501], [9.912, 2.078, 6.207], [6.963, 6.157, 6.151], [7.069, 3.36, 10.652], [0.808, 4.638, 9.394], [3.625, 4.202, 6.252], [1.872, 6.428, 7.652], [1.949, 8.804, 12.325], [7.569, 8.687, 9.46], [5.888, 2.125, 12.572], [6.038, 4.345, 9.87], [0.303, 0.425, 12.6], [3.558, 1.579, 8.021], [3.666, 2.724, 5.563], [1.284, 9.96, 18.829], [4.778, 9.865, 9.612], [4.549, 9.286, 12.823], [4.324, 0.111, 5.947], [2.386, 6.914, 6.168], [5.187, 4.408, 6.62], [7.48, 7.823, 8.054], [8.249, 7.986, 12.337], [4.714, 9.126, 6.492], [2.556, 3.998, 7.476], [2.957, 6.663, 15.87], [7.379, 5.402, 13.793], [7.302, 2.775, 12.17], [8.66, 6.463, 18.416], [6.7, 4.818, 6.997], [1.29, 4.928, 7.888], [9.746, 8.615, 12.442], [8.761, 9.762, 9.254], [6.362, 5.726, 24.449], [1.112, 8.48, 22.689], [2.222, 3.442, 19.215], [1.104, 5.752, 22.498], [5.803, 5.645, 13.445], [1.102, 5.147, 18.911], [5.297, 2.902, 15.153], [4.616, 8.482, 22.677], [4.615, 0.507, 22.492], [6.362, 0.476, 24.445], [4.67, 9.841, 18.924], [2.86, 5.727, 24.443], [9.865, 9.6, 22.986], [8.11, 1.763, 24.082], [6.307, 1.67, 20.255], [8.111, 7.012, 24.079], [10.026, 8.902, 18.672], [1.062, 8.736, 14.822], [5.594, 10.365, 14.934], [4.612, 1.764, 24.076], [4.611, 3.23, 22.687], [4.679, 0.717, 20.454], [6.289, 4.493, 20.813], [9.862, 8.164, 24.514], [4.208, 4.283, 18.711], [7.972, 0.522, 20.419], [6.36, 8.167, 24.501], [4.61, 5.588, 20.188], [4.612, 7.017, 24.071], [9.638, 0.379, 17.458], [6.36, 2.917, 24.51], [3.085, 1.808, 20.146], [1.108, 3.228, 22.686], [9.859, 5.723, 24.449], [8.118, 8.477, 22.689], [6.298, 8.494, 19.145], [9.857, 4.346, 22.979], [9.859, 2.915, 24.507], [2.799, 7.058, 20.362], [9.854, 4.911, 20.876], [8.023, 5.389, 20.108], [2.858, 4.348, 22.979], [9.954, 8.512, 16.706], [2.865, 8.166, 24.5], [10.307, 10.176, 15.575], [9.865, 0.474, 24.458], [4.221, 3.501, 16.681], [2.823, 4.591, 20.888], [2.859, 2.916, 24.506], [2.865, 9.599, 22.975], [8.118, 0.501, 22.501], [4.613, 5.752, 22.494], [10.454, 7.571, 20.194], [1.11, 1.763, 24.078], [2.866, 0.475, 24.443], [2.891, 9.78, 20.84], [6.299, 9.665, 20.873], [8.069, 9.432, 19.05], [9.007, 5.185, 16.848], [6.362, 4.348, 22.981], [8.108, 3.223, 22.686], [1.109, 7.014, 24.078], [9.908, 10.186, 20.746], [4.679, 1.512, 17.304], [8.109, 5.751, 22.497], [1.226, 0.695, 20.423], [4.514, 7.218, 18.496], [0.042, 6.03, 15.799], [1.107, 0.505, 22.497], [8.035, 4.05, 18.43], [6.368, 9.599, 22.976], [2.901, 8.629, 19.053], [8.627, 1.015, 16.743], [3.439, 9.182, 16.781], [2.855, 3.7, 15.031], [1.023, 6.105, 20.459], [6.467, 6.811, 20.124], [8.186, 2.672, 18.435], [6.117, 8.762, 17.117], [4.69, 7.088, 16.429], [1.18, 7.412, 16.095], [1.435, 7.65, 17.986], [0.193, 2.732, 13.786], [8.573, 0.651, 15.418], [5.21, 5.378, 16.496], [8.712, 2.06, 19.491], [2.313, 2.991, 17.282], [1.208, 1.056, 15.72], [5.395, 7.808, 14.822], [1.148, 2.882, 15.483], [7.166, 8.939, 13.129], [0.666, 2.401, 19.785], [4.32, 2.721, 13.54], [3.858, 4.236, 12.389], [10.215, 3.556, 16.478], [3.178, 1.426, 13.453], [7.822, 1.992, 17.277], [4.914, 10.287, 16.702]]}, "structure_after_r2SCAN": {"cell_angstrom": [10.5, 10.5, 30.0], "elements": "O O Si O O O O Si O O O Si O O O Si O Si Si O O O O O O O Si O Si Si O O O Si O O Si O Si O Si O O O O Si O O Si O Si O O O O Si O O Si O O Si Si O O Si Si O Si Si O O O O Hf O O O O O O O O O Hf Hf O Hf Hf O O Hf O Hf O O O Hf O Hf Hf O O O O O O Hf Hf O O O Hf Hf O O Hf O Hf O O Hf O O O Hf O O O O Hf Hf O Hf O O O Hf O O O O Hf Hf B O O Nb O B O Nb Nb O O O O O O O O Nb O O Nb O O O O Nb", "tags": "10001001100001100100101100100110101011111001100111110011100001001111001122121112221222121112211211212121222122111212121122221221111222112111212111111111111111111111111111", "positions_angstrom": [[3.711, 8.885, 10.35], [10.329, 9.98, 5.711], [3.38, 1.358, 6.414], [6.757, 5.049, 8.608], [0.574, 9.521, 10.32], [6.169, 8.656, 5.911], [4.841, 9.188, 8.093], [3.428, 8.454, 11.878], [7.702, 3.935, 13.129], [3.032, 5.545, 5.486], [8.821, 7.913, 5.787], [7.364, 7.682, 6.455], [7.902, 3.769, 6.639], [7.866, 7.738, 10.728], [4.401, 0.921, 10.104], [0.332, 0.782, 6.53], [10.494, 8.426, 7.82], [3.671, 2.272, 9.424], [10.331, 9.633, 8.909], [9.469, 2.91, 8.635], [10.426, 2.584, 11.093], [4.723, 3.605, 9.236], [5.517, 5.544, 10.829], [6.314, 9.595, 9.986], [10.488, 4.592, 6.931], [1.016, 7.548, 5.521], [0.444, 3.043, 9.663], [3.54, 8.05, 6.149], [9.413, 3.357, 7.075], [4.608, 5.557, 12.169], [8.413, 1.654, 12.307], [0.295, 0.471, 8.133], [2.057, 2.48, 9.776], [10.304, 8.426, 6.189], [3.684, 6.878, 12.152], [1.853, 0.997, 6.094], [0.466, 9.395, 11.932], [8.106, 6.511, 13.041], [5.666, 9.085, 13.828], [7.596, 5.37, 15.338], [10.016, 1.848, 12.46], [9.912, 2.078, 6.207], [6.963, 6.157, 6.151], [7.047, 3.359, 10.637], [0.804, 4.62, 9.396], [3.625, 4.202, 6.252], [1.872, 6.428, 7.652], [1.906, 8.786, 12.304], [7.552, 8.696, 9.446], [5.78, 2.134, 12.524], [6.027, 4.351, 9.86], [0.154, 0.336, 12.679], [3.558, 1.579, 8.021], [3.666, 2.724, 5.563], [1.103, 9.975, 18.706], [4.766, 9.873, 9.601], [4.503, 9.286, 12.75], [4.324, 0.111, 5.947], [2.386, 6.914, 6.168], [5.187, 4.408, 6.62], [7.48, 7.823, 8.054], [8.171, 7.936, 12.308], [4.714, 9.126, 6.492], [2.556, 3.998, 7.476], [2.806, 6.646, 15.817], [7.242, 5.34, 13.754], [7.218, 2.742, 12.142], [8.453, 6.449, 18.312], [6.7, 4.818, 6.997], [1.29, 4.928, 7.888], [9.693, 8.508, 12.427], [8.756, 9.759, 9.249], [6.144, 5.734, 24.329], [0.894, 8.488, 22.568], [2.01, 3.446, 19.102], [0.886, 5.761, 22.377], [5.654, 5.518, 13.428], [0.864, 5.144, 18.782], [5.179, 2.904, 15.095], [4.398, 8.49, 22.556], [4.397, 0.515, 22.372], [6.144, 0.484, 24.324], [4.485, 9.83, 18.792], [2.642, 5.736, 24.323], [9.647, 9.608, 22.866], [7.892, 1.771, 23.961], [6.104, 1.647, 20.129], [7.893, 7.02, 23.958], [9.846, 8.927, 18.52], [0.958, 8.728, 14.712], [5.492, 10.331, 14.891], [4.394, 1.773, 23.955], [4.393, 3.239, 22.566], [4.469, 0.713, 20.318], [6.071, 4.484, 20.697], [9.644, 8.173, 24.393], [4.007, 4.292, 18.619], [7.766, 0.496, 20.292], [6.142, 8.176, 24.38], [4.397, 5.592, 20.074], [4.394, 7.025, 23.95], [9.481, 0.369, 17.299], [6.142, 2.925, 24.39], [2.874, 1.814, 20.037], [0.89, 3.236, 22.565], [9.641, 5.731, 24.329], [7.9, 8.485, 22.568], [6.114, 8.468, 19.044], [9.639, 4.355, 22.858], [9.641, 2.923, 24.386], [2.571, 7.064, 20.257], [9.64, 4.91, 20.762], [7.812, 5.364, 19.982], [2.64, 4.356, 22.858], [9.819, 8.526, 16.556], [2.647, 8.175, 24.38], [10.199, 10.197, 15.413], [9.647, 0.483, 24.338], [4.08, 3.501, 16.591], [2.586, 4.605, 20.769], [2.641, 2.924, 24.386], [2.647, 9.608, 22.855], [7.9, 0.509, 22.38], [4.395, 5.76, 22.373], [10.24, 7.585, 20.063], [0.892, 1.772, 23.958], [2.648, 0.484, 24.322], [2.696, 9.78, 20.719], [6.091, 9.651, 20.755], [7.873, 9.424, 18.908], [8.881, 5.165, 16.767], [6.144, 4.357, 22.86], [7.89, 3.232, 22.566], [0.891, 7.022, 23.957], [9.705, 10.192, 20.622], [4.482, 1.491, 17.234], [7.891, 5.76, 22.377], [1.024, 0.701, 20.298], [4.319, 7.2, 18.428], [-0.108, 6.019, 15.692], [0.889, 0.513, 22.377], [7.872, 4.02, 18.321], [6.15, 9.608, 22.855], [2.704, 8.616, 18.937], [8.495, 1.03, 16.571], [3.269, 9.143, 16.654], [2.737, 3.703, 14.936], [0.799, 6.111, 20.332], [6.273, 6.795, 20.028], [8.017, 2.642, 18.288], [5.916, 8.702, 17.022], [4.553, 7.085, 16.335], [1.029, 7.404, 15.981], [1.246, 7.65, 17.884], [0.085, 2.705, 13.718], [8.477, 0.697, 15.237], [5.082, 5.38, 16.448], [8.512, 2.001, 19.343], [2.158, 2.998, 17.183], [1.113, 1.044, 15.655], [5.282, 7.761, 14.718], [1.031, 2.872, 15.405], [7.118, 8.915, 13.117], [0.456, 2.402, 19.658], [4.201, 2.729, 13.474], [3.722, 4.211, 12.27], [10.088, 3.536, 16.392], [3.092, 1.406, 13.428], [7.676, 1.994, 17.11], [4.726, 10.273, 16.622]]}, "run_times": ["melt and quench of 2 cells with the learned potential PET-MAD, 64 runs (170 atoms): 2,084 to 5,626 s each on 4 vCPUs (AMD EPYC, Intel Xeon).", "r²SCAN relaxation, 126 runs (170 atoms): 123 to 1,141 s each on 16 vCPUs (AMD EPYC, Intel Xeon).", "HSE06 single point, 4 runs (170 atoms): 560 to 1,243 s each on 16 vCPUs (Intel Xeon)."]}